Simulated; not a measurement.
{"formula": "Ti2TaSn", "space_group": "Cmcm", "property": "optical response and colour of a metal", "method": {"name": "r²SCAN", "program": "dft", "known_error": "In our tests on 21 metals, its reflectance near 633 nm missed the measured one by 4 percentage points in the median, but by 19 to 28 in copper, TiN and AuAl₂, and in an earlier test by 38 in VN."}, "notes": ["The spectrum is that of independent particles, without local fields or spin–orbit coupling. The free electrons' damping isn't calculated, but taken as 0.1 eV. The transitions between bands are smeared by 0.1 eV, and their lifetimes, which would smooth peaks and dips, are left out.", "A reflectance is a flat surface's at normal incidence, and the colour is that of its mirror reflection in daylight. They and ε are means over polarisations. The film is free-standing and has that mean ε, and the sunlight is AM1.5G. The sphere is far smaller than the wavelength, and a value for a range is a mean over photon energy. The dip is the lowest clear local minimum from 390 to 750 nm, and its place is only rough.", "The lowest plasmon is taken as the first energy at which ε₁ rises through zero with an ε₂ under 2, or under 5 if that zero is sharp. The strongest peak of energy loss can lie far higher. Over 8 eV ε₁ often grazes zero, so the plasmon can be many eV wide, and another zero could have counted. Its energy hasn't been tested against measurement."], "caution": "The crystal's structure or ground state is in some doubt; see the notes after the results.", "structure": {"cell": {"a": 6.264, "b": 9.669, "c": 4.726}, "sites": [["Ti", "8g", 0.2458, 0.1028, 0.25], ["Ta", "4c", 0, 0.3693, 0.25], ["Sn", "4c", 0, 0.8417, 0.25]], "relaxed_in": "r²SCAN", "starting_structure": "a calculated one, made by putting other elements into a structure from the Materials Project or the Crystallography Open Database and relaxing it with the learned potential PET-OMat"}, "values": {"unscreened_plasma_energy_of_free_electrons_eV": 3.05, "least_unscreened_plasma_energy_over_polarisations_eV": 2.79, "polarisation_of_plasmon_and_onset": "along b", "lowest_plasmon_eV": 18.35, "interband_onset_eV": null, "reflectance_percent": {"450 nm": 46, "550 nm": 50, "633 nm": 52, "650 nm": 52}, "permittivity_at_633_nm": {"ε1": 2.6, "ε2": 20}, "dip_in_reflectance": {"wavelength_nm": 420, "reflectance_percent": 45}, "interband_ε2": {"0.5 eV": 67, "0.75 eV": 46, "1 eV": 32, "1.25 eV": 30, "1.5 eV": 26, "2 eV": 20, "3 eV": 15, "5 eV": 10}, "colour_CIELAB": {"L*": 76, "a*": 0, "b*": 4, "C*": 4}, "sunlight_absorbed_by_an_opaque_piece_percent": 45, "daylight_through_a_10_nm_film_percent": 24, "width_of_hyperbolic_range_eV": 0.0, "absorption_of_a_small_sphere_in_water_um2_per_um3": {"400 to 700 nm": 14, "700 to 1350 nm": 5.0}, "mean_interband_ε2_from_800_to_2500_nm": 38}, "ground_state": {"method": "r²SCAN", "program": "dft", "energy_above_hull_meV_per_atom": 0, "magnetic_order": "none"}, "notes_on_the_results": {"notes": ["The free electrons' plasma energy is 3.05 eV (2.9 along a, 3.4 along b and 2.8 along c). The plasmon is given for light polarised along b, where the crystal conducts best. That polarisation's ε₁ first rises through zero at 0.98 eV, but with an ε₂ of 33 that is too damped to count as a plasmon. The lowest zero that is sharp, or has little loss, is the plasmon at 18.35 eV.", "For light polarised along b, the ε₂ of the transitions between bands is already over 1 at 0.3 eV, the lowest energy that is looked at, so no onset is given. A clear window, in which it stays under 1 just above the plasmon, is looked for only where the plasmon lies under 5 eV.", "At 633 nm, depending on the polarisation, it reflects 52% along a, 51% along b and 53% along c, a contrast of 3 points by the unrounded values.", "The absorption of a small sphere of it in water has no strong, clear peak between 0.5 and 5 eV, but rises to 50 μm² per μm³ by 5 eV. The sphere's plasmon needs ε₁ near −3.5 and a small ε₂.", "From 0.39 eV to 0.98 eV, ε₁ is negative for one polarisation and positive for another, and that is the widest of several such stretches. But to count as hyperbolic it has to be larger in size than ε₂ in both, and no such range is 0.05 eV wide. Within that stretch it comes nearest at 0.48 eV, where ε is 4.2 + 72i along a, −10 + 82i along b and 6.6 + 72i along c.", "The remaining notes are on the crystal's structure and ground state.", "Learned potentials relaxed some other structures of this formula and put them higher, and DFT didn't calculate them, so one may still be lower."]}, "run_times": {"this_property": ["r²SCAN single point with independent-particle optics (8 atoms, 420 k-points, 210-point k-mesh for the optics, 125 bands, k·p interpolation between the k-points): 74 s on 4 vCPUs (AMD EPYC)."]}}